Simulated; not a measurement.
{"fragment": "CH3C(CH)CH3", "formula": "C4H7", "face": "Mo₅Si₃(110)", "about": "Part of a network of reactions for the thermal atomic layer deposition of Mo5Si3 on itself. The slab was cut from the crystal at rev-vdW-DF2's lattice (a = 9.661, c = 4.905 Å), and is 6.8 Å thick, with its lowest 39% of atoms held and Si outermost. In rev-vdW-DF2 it had the lowest surface energy of 18 endings of 3 low-index faces that aren't polar, each in its smallest cell, at chemical potentials midway between those of the film's equilibria with its two neighbouring solids. In rev-vdW-DF2's tests of this slab with Cl, CO and an adatom, a finer k-mesh than the energies' moved an energy of adsorption by up to 0.01 eV (0.7%), a wider cell (where the site was the same) by 0.010 eV (0.5%), and more held layers by 0.11 eV (5.8%), where the percentages are of those energies' mean size.", "method": "Plane-wave PAW DFT. rev-vdW-DF2 made the structures and vibrations, from starts that learned potentials proposed, and r²SCAN+rVV10, optB88-vdW and RPBE are single points on those structures. optB88-vdW is close kin to rev-vdW-DF2, so their agreement shows little, and RPBE has no dispersion, so it binds large fragments too weakly. A star marks what is adsorbed. Each fragment is alone in its cell on a clean face, where a film that grows is crowded and rough. Energies are electronic, with no zero-point energy unless they say so. The slab is Mo30Si24, with its lowest 21 atoms held, in a cell of 1.01 nm² by 25 Å, with a dipole correction. Its k-mesh is 2×2 shifted for structures and 3×3 for energies, which are extrapolated from a Gaussian smearing of 0.2 eV. Each energy had a search for lower electronic states. rev-vdW-DF2's also tested for a magnet, and the other methods have spin only where it found one. Free molecules and solids were relaxed in rev-vdW-DF2 too, in cells and meshes of their own, and each method has one cutoff for them and the slab. Atoms count as bonded within 1.22 times the sum of their covalent radii plus 0.1 Å, and hollows of different stacking aren't told apart. Wavenumbers are with the slab held still, so by the reduced mass the stretch of a bond to one of its atoms is too low, by up to about half where that atom is much the lighter.", "search": "The learned potential PET-MAD relaxed 112 starts, which were made by docking it at random sites. It then tried 64 changes to the lowest. Another learned potential relaxed 144 more starts. DFT relaxed 5 of the proposed structures.", "known_errors": ["Against 9 binding energies of H, O and small molecules on Ru, Rh and Ir, derived from measurements, the mean absolute error was 0.33 eV (29% of the mean size) in rev-vdW-DF2, 0.49 (43%) in r²SCAN+rVV10, 0.33 (29%) in optB88-vdW and 0.29 (25%) in RPBE. In rev-vdW-DF2, all of them were too strong. RPBE's error is mostly that of NH₃ and two alkanes, which it binds too weakly or not at all. In rev-vdW-DF2, 7 differences between them of over 0.2 eV (0.61 on average) were 25% off, and 100% had the right sign. So rev-vdW-DF2 missed our pass mark (0.2 eV and 25%, with differences under 50% off and 85% right in sign). Trends between faces are barely tested. No measured case had a halogen, a precursor or a large ligand, or was on Mo or a compound.", "A random 75 early fragments were searched again, about three times as hard and from another seed. In rev-vdW-DF2 that found a state over 0.1 eV lower (3% of a mean formation energy) in 6 of them, by at most 0.8 eV. The larger ones among them had had about 50 to 65 starts on PET-MAD, where later ones have 112."], "formation_energy_eV": {"reaction": "4 CH4(g) → CH3C(CH)CH3* + 4.5 H2(g)", "rev-vdW-DF2": 2.64, "r²SCAN+rVV10": 2.98, "optB88-vdW": 2.63, "RPBE": 3.96, "range": "1.33 eV, 44% of their mean size (0.35 eV without RPBE)", "signs": "agree"}, "in_rev-vdW-DF2": {"bonded": "C to 1 Mo and 1 Si; C to 1 Si", "bonds_to_the_slab_Å": {"C1–Si(s)": [1.85], "C1–Mo(s)": [2.33], "C3–Si(s)": [1.92]}, "own_bonds_Å": {"C1–C3": 1.53, "C3–C4": 1.53, "C3–C8": 1.53}, "bader_charge_e": -1.53, "bader_charges_e": {"C1": -1.01, "C3": -0.55, "C4": 0.02, "C8": 0.02}, "work_function_eV": {"clean": 4.92, "with_it": 4.56}, "d_band_centre_of_the_bonded_atoms_when_clean_eV": -0.32, "largest_move_of_a_slab_atom_Å": 0.17, "poses_and_their_eV_above_it_on_the_structures_mesh": [["C to 1 Mo and 1 Si; C to 1 Si", 0.0], ["C to 2 Mo", 0.17], ["C to 2 Mo and 1 Si; H to 1 Mo; C to 1 Mo", 0.44], ["C to 2 Si; C to 1 Mo", 0.46], ["C to 1 Si", 0.49]], "structure_Å": "C1 0.00 0.00 1.12; H2 0.00 0.89 1.77; C3 0.47 -1.31 1.76; C4 -0.52 -1.91 2.76; H5 -0.16 -2.87 3.15; H6 -1.52 -2.06 2.32; H7 -0.65 -1.22 3.62; C8 1.85 -1.19 2.41; H9 2.22 -2.16 2.76; H10 2.60 -0.76 1.72; H11 1.79 -0.52 3.29; Mo(s) 0.95 0.37 -0.97; Si(s) -1.45 -0.31 0.01; Si(s) 0.47 -2.20 0.06"}, "run_times": ["a search for a fragment's poses with the learned potential PET-MAD (65 atoms): 702 s on 16 vCPUs (Intel Xeon).", "relaxations with a learned potential, and not DFT (65 atoms): 21 s on one shared H100.", "rev-vdW-DF2 relaxation of a slab, 6 runs (54 to 65 atoms): 20 to 204 s each on 16 vCPUs (AMD EPYC, Intel Xeon).", "rev-vdW-DF2 single point on a slab, with a search for lower electronic states, 3 runs (54 to 65 atoms): 17 to 233 s each on 16 vCPUs (AMD EPYC, Intel Xeon).", "r²SCAN+rVV10 single point on a slab, with a search for lower electronic states, 2 runs (54 to 65 atoms): 51 to 134 s each on 16 vCPUs (AMD EPYC, Intel Xeon).", "optB88-vdW single point on a slab, with a search for lower electronic states, 2 runs (54 to 65 atoms): 27 to 41 s each on 16 vCPUs (AMD EPYC, Intel Xeon).", "RPBE single point on a slab, with a search for lower electronic states, 2 runs (54 to 65 atoms): 27 to 41 s each on 16 vCPUs (AMD EPYC, Intel Xeon).", "rev-vdW-DF2 force constants of an adsorbate by finite differences in the DFT code, 2 runs (65 atoms): 331 to 598 s each on 16 vCPUs (AMD EPYC, Intel Xeon)."]}